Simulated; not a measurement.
{"formula": "La2NiPtO6", "space_group": "C2/m", "property": "magnetic ground state among collinear orders", "method": {"name": "r²SCAN+U (U = 2.4 eV on Ni)", "program": "dft", "known_error": "On oxides and halides with a U in our tests, it told rightly whether a magnet has a net moment or is an antiferromagnet in 158 of 184, missed measured ordered moments by 0.3 μB on average, and gave an order to 10 of 11 that really have none. Its competing phases and elements may have used any of our builds. Put on one zero, their energies agreed within 0.13 meV per atom in nine of ten, but about one magnetic run in fifty ended in another state."}, "notes": ["The moments are spins alone, and a site's is that within a sphere whose radius is about 0.4 of its atom's shortest bond.", "The values with spin–orbit coupling rest on a further run, with no atom moved and the spins started along c. All the others leave it out.", "In our tests on oxides of divalent Mn or Ni, the gap in r²SCAN with a U was mostly too narrow, by up to 1.8 eV."], "caution": "Some of these results are doubtful; see the notes after them.", "values": {"magnetic_order": "antiferromagnetic", "kind_of_order_is_decided_in_this_method": true, "net_moment_μB_per_formula_unit": 0.0, "site_moments_μB": {"Ni": [1.66, -1.66]}, "with_spin_orbit": {"sizes_of_spin_moments_μB": {"Ni": 1.66}}, "without_it_on_the_same_k_points": {"sizes_of_spin_moments_μB": {"Ni": 1.66}}, "list_of_orders": [{"order": "the ground state's order (spins opposed in none of the Ni–Ni pairs at 5.52 Å, half at 5.60 Å and all at 5.67 Å)", "energy_meV_per_magnetic_atom": -9.9}, {"order": "spins opposed in all of the Ni–Ni pairs at 5.52 Å, half at 5.60 Å and none at 5.67 Å", "energy_meV_per_magnetic_atom": -8.0}, {"order": "spins opposed in all of the Ni–Ni pairs at 5.52 Å, half at 5.60 Å and all at 5.67 Å", "energy_meV_per_magnetic_atom": -0.4}, {"order": "parallel spins", "energy_meV_per_magnetic_atom": 0}]}, "structure": {"cell": {"a": 9.738, "b": 5.524, "c": 5.674, "beta": 125.54}, "sites": [["La", "4i", 0.2502, 0, 0.7606], ["Ni", "2a", 0, 0, 0], ["Pt", "2d", 0, 0.5, 0.5], ["O", "4i", 0.2525, 0, 0.3444], ["O", "8j", 0.0545, 0.2513, 0.803]], "relaxed_in": "r²SCAN+U (U = 2.4 eV on Ni)", "starting_structure": "a calculated one from the Open Quantum Materials Database"}, "ground_state": {"method": "r²SCAN+U", "program": "dft", "energy_above_hull_meV_per_atom": 12}, "notes_on_the_results": {"notes": ["By their coarse meshes of k-points, the list's energies can be several meV off.", "In a separate calculation of its elastic constants at 0 K, a strain lowered the structure's energy, so it came out mechanically unstable. These values are for it undistorted.", "The crystal lies 12 meV per atom above another structure of this formula, one built by analogy with a form of Pr₂NiPtO₆, in space group P2_1/c.", "Spins are parallel out to 5.52 Å, and opposed in half of the Ni–Ni pairs at 5.60 Å and in all at 5.67 Å. The spins form alternating (001) layers, 4.6 Å apart.", "This is the lowest state found from seven collinear starts. The list's distances and energies, per Ni, are from rougher runs with fewer k-points, on the structure relaxed from parallel spins. With the full k-points, and relaxed only where that promised a gain, this state lies 10.2 meV per Ni below parallel spins. Relaxing this order promised next to no gain, so its structure is the one to which the parallel start relaxed. The list leaves out further states, from +1.2 up."]}}